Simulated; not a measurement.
{"formula": "SrRuO4", "space_group": "I4_1/a", "property": "magnetic ordering temperature, exchange couplings and magnons", "method": {"name": "r²SCAN fit to collinear orders' energies, with a classical Monte Carlo", "program": "Our DFT code and UppASD 6.0.2", "known_error": "On insulators in our tests, it came within a quarter of the measured ordering temperature for 8 of 17, and was mostly too high."}, "notes": ["These values belong to the calculated collinear order, which may well not be the real one, and another order would have others.", "The couplings are from the energies of collinear orders, with the relaxed crystal held. 12 runs were made, in cells of up to 24 atoms. The k-meshes have 60 to 128 points.", "The model leaves out anisotropy, which can hold a collinear order against a small gain.", "The Curie–Weiss temperature is much rougher than an ordering temperature, and can have the wrong sign where couplings compete.", "A coupling's neighbours are the number of such pairs that an atom of its first site has, on average.", "With the same couplings, quantum spins S would have mean-field and Curie–Weiss temperatures (S + 1)/S times as large as these classical ones.", "The remaining notes are on the crystal's structure and ground state.", "r²SCAN can choose the wrong magnetic order, or give one to a crystal that really has none."], "caution": "Some of these results are doubtful; see the notes after them.", "values": {"neel_temperature_K": null, "mean_field_temperature_K": null, "curie_weiss_temperature_K": -52, "model_keeps_the_order": false, "magnon_bandwidth_meV": null, "mean_spins_with_what_they_induce_μB": {"Ru": 2.0}, "chief_couplings": [{"pair": "Ru–Ru", "distance_Å": 4.05, "neighbours": 4, "spins": "half opposed", "J_meV": -1.47}, {"pair": "Ru–Ru", "distance_Å": 5.38, "neighbours": 4, "spins": "opposed", "J_meV": -1.31}, {"pair": "Ru–Ru", "distance_Å": 6.73, "neighbours": 4, "spins": "half opposed", "J_meV": -0.4}, {"pair": "Ru–Ru", "distance_Å": 7.61, "neighbours": 4, "spins": "parallel", "J_meV": -0.22}]}, "structure": {"origin_choice": 2, "cell": {"a": 5.379, "c": 12.096}, "sites": [["Sr", "4a", 0, 0.25, 0.125], ["Ru", "4b", 0, 0.25, 0.625], ["O", "16f", 0.1368, 0.0102, 0.7052]], "relaxed_in": "r²SCAN", "starting_structure": "a calculated one from the Open Quantum Materials Database"}, "ground_state": {"method": "r²SCAN", "program": "our DFT code", "energy_above_hull_meV_per_atom": 0, "magnetic_order": "antiferromagnetic"}, "notes_on_the_results": {"notes": ["They are fitted to E = −Σ J e·e over pairs of unit vectors, so a positive J favours parallel spins. There are 5 couplings, out to 7.6 Å, which take in those of longer bonds. Of the couplings, 1 is too small to tell from none, and taken as none. The fit has no separate term for one bond within that reach. The fit misses the energies by 0.07 meV per spin, where those energies span 9.0 meV per spin.", "All of one atom's couplings add up to: Ru +4.36 meV. In such a sum each counts as positive where it favours this order. In the model, parallel spins lie 9.0 meV per spin above this order, with the structure held.", "Cooled in UppASD, the model ends in a spiral or canted state, 0.49 meV per spin below this order. That gain is 18.3% of the cooled state's energy. In that state the Ru–Ru pairs at 4.05 Å that are parallel in this order have a mean cosine of −0.31, and the Ru–Ru pairs at 4.05 Å that are opposed in this order have a mean cosine of −0.31.", "In a classical Monte Carlo (UppASD) the cooled state orders at 8.6 K, against 20 K in mean field. Since that state isn't the collinear order that was calculated, neither of its temperatures is given as a value.", "The remaining notes are on the crystal's structure and ground state.", "An estimate puts this formula's other structure higher. It rests on a stored DFT result in VASP's r²SCAN, shifted by a fit to the scale of our DFT code's r²SCAN. Only the shift depends on a structure that a learned potential relaxed.", "Without a U, the gap in r²SCAN of a compound with moments on an open d shell can be several times too narrow.", "The ground state leaves out spin–orbit coupling, which is strong on Ru, and can change or remove the moments, and with them the order and any gap."]}, "run_times": {"this_property": ["Our DFT code, r²SCAN single point, 10 runs (24 atoms, spin-polarised): from 15 s to 65 s (both of those: 64 k-points) on 16 vCPUs, summing to 5.5 min.", "Our DFT code, r²SCAN single point, 2 runs (12 atoms, 128 k-points, spin-polarised): 35 to 47 s each on 4 vCPUs.", "UppASD, classical Heisenberg Monte Carlo temperature scan with the model's ground state (4 spins and 32 couplings per cell, supercells of some thousands of spins): 40 s on 16 vCPUs (AMD EPYC).", "Together these used 1.7 vCPU-hours."]}}